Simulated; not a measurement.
{"formula": "Cs3Sb2I9", "space_group": "P-3m1", "property": "the band gap in LAK, TASK, mTASK or HLE17, semilocal stand-ins for a hybrid", "method": {"name": "a meta-GGA made for gaps, starting from the crystal as relaxed in r²SCAN+rVV10", "program": "VASP 6.6.1", "settings": {"functional": "mTASK"}, "run_in": "mTASK", "in_general": "Each meta-GGA is self-consistent on the ground state's structure and magnetic order, without spin–orbit coupling. In our tests against measured gaps, mean errors for s–p semiconductors and wide-gap insulators were: TASK +0.1 and −0.5 eV, mTASK +0.4 and +0.5, LAK −0.2 and −2.4, HLE17 −0.3 and −1.7, and r²SCAN −0.6 and −2.5. All were low for oxides with empty d shells, and TASK averaged −0.7 in oxides and fluorides. VASP gives the levels, and our own scripts find the band edges. Any check in GPAW calls Libxc through a wrapper of our own for LAK and HLE17, and makes some of its PAW files afresh."}, "values": {"band_gap_in_mTASK_in_eV": 2.04, "excess_of_the_least_direct_gap_over_the_band_gap_in_mTASK_in_eV": 0.02}, "structure": {"cell": {"a": 8.39, "c": 10.364}, "sites": [["Cs", "1a", 0, 0, 0], ["Cs", "2d", "1/3", "2/3", 0.3294], ["Sb", "2d", "1/3", "2/3", 0.8105], ["I", "3e", 0.5, 0, 0], ["I", "6i", 0.1656, 0.8344, 0.6614]], "relaxed_in": "r²SCAN+rVV10", "starting_structure": "a measured one from the Crystallography Open Database"}, "notes_on_the_results": {"notes": ["Band gap in mTASK, by VASP, on the structure that r²SCAN+rVV10 gave: 2.04 eV, indirect, from a point near k = (0.15, 0, 0) to Γ. At their nearest, the two edges' k-points lie 0.13 Å⁻¹ apart. The least direct gap is 2.05 eV, at Γ. Here k is in the reciprocal axes of the conventional cell.", "Band gap in r²SCAN+rVV10 itself, by our DFT code in the ground state: 1.53 eV, indirect, from a point near k = (0.13, 0.07, 0) to Γ."]}, "run_times": {"this_calculation": ["VASP, mTASK ground state and band-edge search (14 atoms, 18 k-points): 6.4 min on 16 vCPUs (AMD EPYC)."]}}